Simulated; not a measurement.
{"formula": "Eu2Mo2O7", "space_group": "R-3m", "property": "magnetic ground state among collinear orders", "method": {"name": "r²SCAN+U (U = 2.7 eV on Mo)", "program": "dft", "known_error": "On oxides and halides with a U in our tests, it told rightly whether a magnet has a net moment or is an antiferromagnet in 158 of 184, missed measured ordered moments by 0.3 μB on average, and gave an order to 10 of 11 that really have none. Its competing phases and elements may have used any of our builds. Put on one zero, their energies agreed within 0.13 meV per atom in nine of ten, but about one magnetic run in fifty ended in another state."}, "notes": ["The moments are spins alone, and a site's is that within a sphere whose radius is about 0.4 of its atom's shortest bond. That holds only a third to three quarters of a 4d or 5d ion's spin.", "A label such as Eu2 counts that element's sites, in the structure's order.", "The polarisation is averaged over about 0.1 eV.", "r²SCAN can make the volume of a compound of divalent Eu 5% too small. It also binds trivalent Eu too weakly, by about 0.6 eV for each Eu atom beyond its usual error, in our test against measurement.", "With a U, an order of the d orbitals can distort a crystal far more than it really does."], "caution": "Some of these results are doubtful; see the notes after them.", "structure": {"cell": {"a": 7.323, "c": 18.345}, "sites": [["Eu", "3a", 0, 0, 0], ["Eu", "9d", 0.5, 0, 0.5], ["Mo", "3b", 0, 0, 0.5], ["Mo", "9e", 0.5, 0, 0], ["O", "6c", 0, 0, 0.1237], ["O", "18h", 0.1338, 0.8662, 0.4442], ["O", "18h", 0.1353, 0.8647, 0.6962]], "relaxed_in": "r²SCAN+U (U = 2.7 eV on Mo)", "starting_structure": "a calculated one from the Materials Project"}, "values": {"magnetic_order": "ferromagnetic", "kind_of_order_is_decided_in_this_method": true, "net_moment_μB_per_formula_unit": 16.0, "magnetisation_T": 1.31, "site_moments_μB": {"Eu2": 6.12, "Eu1": 6.15, "Mo2": 1.14, "Mo1": 0.7, "O1": -0.11}, "spin_polarisation_at_fermi_level_percent": 100, "whole_band_gap_of_the_insulating_spin_eV": 3.86, "list_of_orders": [{"order": "parallel spins", "energy_meV_per_magnetic_atom": 0}, {"order": "Eu opposed to Mo (spins opposed in none of the Mo2–Mo2 pairs at 3.66 Å, none of the Mo1–Mo2 pairs at 3.72 Å, none of the Eu1–Eu2 pairs at 3.72 Å and all of the Eu2–Mo1 pairs at 3.66 Å)", "energy_meV_per_magnetic_atom": 5.6}, {"order": "spins opposed in none of the Mo2–Mo2 pairs at 3.66 Å, none of the Mo1–Mo2 pairs at 3.72 Å, all of the Eu1–Eu2 pairs at 3.72 Å and none of the Eu2–Mo1 pairs at 3.66 Å", "energy_meV_per_magnetic_atom": 6.1}]}, "measured": ["The measured magnetic order of its Mo atoms is ferromagnetic, for the crystal whose published structure has space group Fd-3m (quoted by Iguchi et al., arXiv:1109.3744, 2011).", "A real order can be non-collinear, or repeat over a longer distance than any of the few arrangements that are calculated."], "ground_state": {"method": "r²SCAN+U", "program": "dft", "energy_above_hull_meV_per_atom": 0}, "notes_on_the_results": {"notes": ["By their coarse meshes of k-points, the list's energies can be several meV off.", "The crystal's relaxation began in space group Fd-3m with 22 atoms in the primitive cell, and didn't keep that symmetry.", "One compound that might be among its lowest competing phases, Eu₄Mo₄O₁₁ (from the Materials Project, space group Pbam, with 76 atoms in its primitive cell), went uncalculated, so the energy above the hull may be too low.", "Its Eu has a moment of about 6 μB, which marks it as trivalent, or nearly so. The real trivalent ion has no moment in its ground state, since its orbital moment, which is left out here, cancels its spin. r²SCAN+U also puts its one empty majority-spin 4f level at or just above the Fermi level, which closes any real gap or makes it far too narrow.", "This is the lowest state found from 20 collinear starts. The list's distances and energies, per Eu or Mo atom, are from rougher runs with fewer k-points, on the structure relaxed from parallel spins. With the two compared states relaxed and with the full k-points, the best other state lies 5.5 meV per Eu or Mo atom higher. The list leaves out further states, from +11.2 up.", "The Mo ions lie on a symmetry axis and, by a rough count from the net moment, may have their d level partly filled. Uniform strains that split it led to no clearly lower state, but no run started from a Jahn–Teller distortion that alternates from ion to ion. So r²SCAN+U could have missed a gap that needs such a distortion, or an order of the orbitals or charges.", "The electrons with a U may settle in several states, and this is the lowest that a search found in this cell. The orbitals with a U have less symmetry than the starting structure, and the atoms were free to follow. A run that starts from free atoms' orbitals, with high parallel spins, ends instead in another metallic state. That lies 9 meV per atom above the lowest state that a search of the orbitals finds, with both on a starting guess that a learned potential had relaxed and DFT hadn't.", "The ground state's Fermi level lies about 0.1 eV below a gap of about 0.6 eV, with 3 holes between them for every 22 atoms. It is a half-metal, with its gap in the minority spin. r²SCAN puts europium's filled 4f states too high, which often closes a gap, and then makes its magnetic order and spin polarisation unreliable. In that functional the crystal's electrons nearly fill whole bands, so the real one may well be a semiconductor."]}}